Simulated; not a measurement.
{"property": "formation energy and charge levels of a defect in a 2D semiconductor or insulator", "host": "monolayer MoSSe (Janus 2H)", "formula": "MoSSe", "defect": "S on a site of Mo", "symbol": "S_Mo", "series": ["Atoms on a site of Mo, in monolayer MoSSe, with what is put in changing", "Monolayers with S on the site of a cation, with the host changing"], "method": "Plane-wave PAW DFT in our DFT code, on a free-standing monolayer that repeats only in its plane, with no symmetry and no vibrations. r²SCAN+rVV10 made 84 rough relaxations in a cell of 48 sites at one k-point, from different sites, remade bonds, random moves and net spins, and from the lowest neutral shapes among 120 relaxations in the learned potential PET-MAD and in another. r²SCAN+rVV10 relaxed the lowest few at each charge in the main cell of 108 sites at Γ, and HSE06, which has no dispersion here, relaxed the lowest few of those, and each charge's shape at the next. r²SCAN+rVV10 also tried HSE06's lowest. rev-vdW-DF2 relaxed only r²SCAN+rVV10's lowest, or failing that HSE06's. Each of these three functionals has its own lattice, which is held. Forces were brought under 0.025 eV/Å. The charges from −2 to +2 were tried. The screened hybrid is a single point on HSE06's structure. It is r²SCAN with a share of exact exchange that follows the sheet's calculated screening, from 6% at short range to 100% at long range. Spin–orbit coupling is only in the values that name it, which are single points with any moment along the normal. Each listed charge's lowest state in the main cell was tested by our DFT code's search for lower electronic states. A charged cell is corrected to a lone defect by our own form of the dielectric-slab correction (after Komsa and others, Phys. Rev. X 4, 031044), with r²SCAN+rVV10's static polarisabilities and the far atoms' potentials.", "lab_check_and_known_error": "This kind missed its lab check for levels, sites and ionisation energies, and passed it for the type of doping. The levels were measured by tunnelling in Mo and W dichalcogenides on substrates, while these sheets are free, and are themselves uncertain by 0.1 to 0.35 eV. With spin–orbit shifts added, HSE06's one-electron levels missed 21 measured depths by 0.30 eV on average (14% of the gap, against a mark of 10%), mostly by being shallower, and ordered 87% of clearly different pairs rightly. Its charge transition levels missed 12 by 0.29 eV (15%), the screened hybrid's by 0.27 (14%), and both ordered only 55% rightly. HSE06 had the measured type of doping in 24 of 26 cases, and the site, shape or spin in 10 of 14, some of them measured on thicker crystals, and two hosts' ionisation energies missed by 3% on average. Before doubtful measurements were set aside those were 25 of 29, 10 of 15 and, for three hosts, 6%. No formation energy was checked against a measurement. In r²SCAN+rVV10, and mostly in Mo and W dichalcogenides, a cell about twice as large moved formation energies and levels by 0.02 eV on average (under 1% of the mean energy or gap), though a shallow carrier's can move by 0.2. In that functional VASP repeated 49 formation energies to 0.02 eV on average (0.7% of their mean size), and 99 levels to under 0.01 eV (0.3% of the gap). In 59 cases from across this kind, a search with three times the starts found an HSE06 state that was over 0.1 eV lower (4% of a typical gap) at 10 of 195 charges, by up to 0.85 eV, though at none in a Mo or W dichalcogenide.", "definitions": "A defect counts as named while its guests stay near their sites and no other atom leaves its own by most of a bond. Other defects of the same atoms, such as swaps, weren't searched in full. Charge transition levels are thermodynamic, between the lowest shapes and spins found at each charge, and include the weakly screened energy of charging a sheet in vacuum. Of the band gaps, only the screened hybrid's and G₀W₀'s have that energy too, so a level just beyond another method's edge (a negative depth) can be inside a free sheet's gap. The screened hybrid's depths can be a few tenths of an eV too large, as its gap is mostly wider than G₀W₀'s and lacks spin–orbit coupling. A substrate or a dielectric would narrow the gap, and make donors and acceptors shallower. A carrier spreads over the cell if its mean weight on the outer half of the atoms is over 60% of that on all. A charge that is only such a carrier isn't counted, and a method that doesn't hold a charge has no value for its levels. A defect that is positive at mid-gap acts as a donor, and one that is negative as an acceptor, while a neutral one may still be a deep trap. There two charges are given where a level lies within 0.1 eV, and a neutral defect's spread carrier counts as given up. The screening length is 2π times the in-plane polarisability. One-electron levels are Kohn–Sham eigenvalues above that method's valence band, aligned by the far atoms with no charge correction. They're among the ten bands on either side of the last filled one, less those that spread over the cell. Without spin or spin–orbit coupling each holds two electrons. HSE06's solid reservoirs have r²SCAN+rVV10's cells, which are scaled to its own minimum unless they hold layers, chains or molecules. In a limit that is rich in one of the host's elements, the monolayer sets the other's, and no further compound is considered. A method in which the monolayer is unstable against its elements has no such limits. Heights count from the bent sheet, and nearest atoms are in Å from the defect's middle, with z along the normal. Moments are Hirshfeld's. A small v is a vacancy.", "notes": ["S_Mo(-2) fits the model of its charge poorly, so its correction is less sure.", "In HSE06 the level to the charge +2 lies well inside the valence band, and isn't listed."], "host_values": {"vacuum": "Energies count from the mean of the two faces' vacuum levels. In HSE06 that of the S face, at positive z, lies 0.78 eV above the Se face's.", "lattice_constants_Å": {"HSE06": [3.215], "r²SCAN+rVV10": [3.237], "rev-vdW-DF2": [3.236]}, "bonds_in_HSE06_Å": {"Mo–S": [2.4], "Mo–Se": [2.5]}, "band_gap_eV": {"HSE06": 2.1, "screened hybrid": 2.59, "r²SCAN+rVV10": 1.67, "rev-vdW-DF2": 1.61, "r²SCAN+rVV10 with spin–orbit coupling": 1.6, "G₀W₀ from r²SCAN, on HSE06's structure": 2.33}, "valence_band_from_the_vacuum_eV": {"HSE06": -6.07, "screened hybrid": -6.33, "r²SCAN+rVV10": -5.88, "rev-vdW-DF2": -5.86, "r²SCAN+rVV10 with spin–orbit coupling": -5.82}, "static_screening_length_in_r²SCAN+rVV10_Å": 46.3, "formation_energy_eV_per_formula_unit": {"HSE06": -2.58, "r²SCAN+rVV10": -2.38, "rev-vdW-DF2": -2.23}}, "formation_energy_when_neutral_eV": {"from α-S and bcc Mo": {"HSE06": 6.48, "r²SCAN+rVV10": 5.86, "rev-vdW-DF2": 5.43}}, "charge_with_the_Fermi_level_at_mid_gap": {"HSE06": "0", "screened hybrid": "0", "r²SCAN+rVV10": "0", "rev-vdW-DF2": "0"}, "charges_stable_within_the_gap": {"HSE06": [1, 0, -1], "screened hybrid": [1, 0, -1]}, "charge_transition_levels": [{"transition": "(+1/0)", "from_the_vacuum_eV": {"HSE06": -5.78, "screened hybrid": -5.79, "r²SCAN+rVV10": -5.83, "rev-vdW-DF2": -5.88, "r²SCAN+rVV10 with spin–orbit coupling": -5.83}, "above_the_valence_band_eV": {"HSE06": 0.28, "screened hybrid": 0.54, "r²SCAN+rVV10": 0.05, "rev-vdW-DF2": -0.02, "r²SCAN+rVV10 with spin–orbit coupling": -0.01}, "below_the_conduction_band_eV": {"HSE06": 1.82, "screened hybrid": 2.05, "r²SCAN+rVV10": 1.62, "rev-vdW-DF2": 1.63, "r²SCAN+rVV10 with spin–orbit coupling": 1.61}}, {"transition": "(0/-1)", "from_the_vacuum_eV": {"HSE06": -4.67, "screened hybrid": -4.67, "r²SCAN+rVV10": -4.63, "rev-vdW-DF2": -4.63, "r²SCAN+rVV10 with spin–orbit coupling": -4.63}, "above_the_valence_band_eV": {"HSE06": 1.4, "screened hybrid": 1.67, "r²SCAN+rVV10": 1.25, "rev-vdW-DF2": 1.23, "r²SCAN+rVV10 with spin–orbit coupling": 1.19}, "below_the_conduction_band_eV": {"HSE06": 0.71, "screened hybrid": 0.92, "r²SCAN+rVV10": 0.42, "rev-vdW-DF2": 0.38, "r²SCAN+rVV10 with spin–orbit coupling": 0.41}}, {"transition": "(-1/-2)", "from_the_vacuum_eV": {"HSE06": -3.53, "screened hybrid": -3.56, "r²SCAN+rVV10": -3.58, "rev-vdW-DF2": -3.67, "r²SCAN+rVV10 with spin–orbit coupling": -3.57}, "above_the_valence_band_eV": {"HSE06": 2.53, "screened hybrid": 2.78, "r²SCAN+rVV10": 2.3, "rev-vdW-DF2": 2.19, "r²SCAN+rVV10 with spin–orbit coupling": 2.24}, "below_the_conduction_band_eV": {"HSE06": -0.43, "screened hybrid": -0.19, "r²SCAN+rVV10": -0.64, "rev-vdW-DF2": -0.58, "r²SCAN+rVV10 with spin–orbit coupling": -0.65}}], "agreement_of_the_methods": "HSE06, r²SCAN+rVV10 and rev-vdW-DF2 agree on the sign of the formation energy from the elements, and span 1.05 eV, or 16% of the largest. HSE06, screened hybrid, r²SCAN+rVV10 and rev-vdW-DF2 agree on its charge at mid-gap. From the vacuum, the 4 functionals' (+1/0) levels span 0.10 eV, or 5% of HSE06's gap. From the vacuum, the 4 functionals' (0/-1) levels span 0.04 eV, or 2% of HSE06's gap. From the vacuum, the 4 functionals' (-1/-2) levels span 0.14 eV, or 7% of HSE06's gap.", "states": [{"charge": 1, "method": "HSE06", "net_spin_μB": 1, "structure": "One S lies 0.20 Å along the normal and 0.82 Å sideways from a site of Mo, with 2 S at 2.25 and 2.28 Å, 2 Se at 2.42 and 2.44 Å and 2 Mo at 2.62 Å. From it, that site's other neighbours are 1 S at 2.95 Å and 1 Se at 3.51 Å.", "largest_moments_μB": ["Mo 0.30", "Mo 0.27", "Mo 0.24", "Mo 0.22", "S -0.11"], "Bader_charges_e": ["S -0.02"], "one_electron_levels_in_the_gap_eV": {"HSE06": ["0.11: up, filled, 70% on Mo, 15% on S, 14% on Se", "0.16: up, filled, 62% on Se, 22% on Mo, 16% on S", "1.06: up, empty, 43% on Mo, 35% on S, 23% on Se", "1.71: up, empty, 71% on Mo, 15% on S, 14% on Se", "2.08: up, empty, 67% on Mo, 18% on S, 15% on Se", "0.18: down, filled, 62% on Se, 19% on Mo, 19% on S", "0.86: down, empty, 68% on Mo, 19% on S, 13% on Se", "1.46: down, empty, 55% on Mo, 24% on S, 21% on Se", "1.98: down, empty, 71% on Mo, 15% on S, 14% on Se", "2.07: down, empty, 69% on Mo, 18% on S, 14% on Se"], "r²SCAN+rVV10 with spin–orbit coupling": ["0.04: filled", "0.13 (×2): filled", "0.38: empty", "0.65: empty", "0.90: empty", "1.26: empty", "1.43: empty", "1.56 (×2): empty"]}, "charge_correction_eV": 0.74, "nearest_atoms": ["S 0.00 0.00 0.34", "S 1.03 -1.42 1.74", "S -0.73 1.63 1.75", "S -2.37 -1.35 1.47", "Se -0.77 1.49 -1.44", "Se 0.90 -1.38 -1.44", "Mo 2.58 -0.39 0.18", "Mo 0.93 2.44 0.19", "Se -2.48 -1.42 -1.70", "S 2.58 1.50 1.69", "Mo -2.41 -3.21 0.07", "Mo -4.00 -0.47 0.09", "Mo -2.33 2.49 0.18", "Mo 0.97 -3.25 0.17", "Se 2.50 1.46 -1.53"], "next_states_found": [{"higher_by_eV": {"HSE06": 0.04}, "net_spin_μB": 1, "structure": "One S lies 0.19 Å along the normal and 0.85 Å sideways from a site of Mo, with 2 S at 2.23 and 2.28 Å, 2 Se at 2.43 and 2.46 Å and 2 Mo at 2.59 Å. From it, that site's other neighbours are 1 S at 2.89 Å and 1 Se at 3.43 Å."}, {"higher_by_eV": {"HSE06": 0.2}, "net_spin_μB": 3, "structure": "One S lies 0.26 Å along the normal and 0.81 Å sideways from a site of Mo, with 2 S at 2.18 Å, 2 Se at 2.56 Å and 2 Mo at 2.62 Å. From it, that site's other neighbours are 1 S at 2.97 Å and 1 Se at 3.32 Å."}]}, {"charge": 0, "method": "HSE06", "net_spin_μB": 0, "structure": "One S lies 0.16 Å along the normal and 0.85 Å sideways from a site of Mo, with 2 S at 2.29 Å, 2 Se at 2.41 Å and 2 Mo at 2.60 Å. From it, that site's other neighbours are 1 S at 2.95 Å and 1 Se at 3.50 Å.", "Bader_charges_e": ["S -0.04"], "one_electron_levels_in_the_gap_eV": {"HSE06": ["0.33: filled, 63% on Se, 19% on S, 18% on Mo", "0.37: filled, 70% on Mo, 18% on S, 13% on Se", "1.35: empty, 50% on Mo, 30% on S, 21% on Se", "1.92: empty, 68% on Mo, 17% on S, 15% on Se"], "r²SCAN+rVV10 with spin–orbit coupling": ["0.26 (×4): filled", "0.91 (×2): empty", "1.42 (×2): empty"]}, "nearest_atoms": ["S 0.00 0.00 0.30", "S 1.00 -1.48 1.73", "S -0.78 1.62 1.73", "S -2.36 -1.36 1.43", "Se 0.87 -1.41 -1.44", "Se -0.79 1.46 -1.44", "Mo 2.55 -0.46 0.18", "Mo 0.88 2.44 0.18", "Se -2.48 -1.43 -1.70", "S 2.53 1.46 1.68", "Mo -4.00 -0.47 0.07", "Mo -2.41 -3.23 0.07", "Mo -2.38 2.44 0.17", "Mo 0.92 -3.28 0.17", "Se 2.46 1.42 -1.52"], "next_states_found": [{"higher_by_eV": {"HSE06": 0.18}, "net_spin_μB": 2, "structure": "One S lies 0.18 Å along the normal and 0.79 Å sideways from a site of Mo, with 2 S at 2.22 Å, 2 Se at 2.49 Å and 2 Mo at 2.63 Å. From it, that site's other neighbours are 1 S at 3.10 Å and 1 Se at 3.38 Å."}]}, {"charge": -1, "method": "HSE06", "net_spin_μB": 1, "structure": "One S lies 0.14 Å along the normal and 0.82 Å sideways from a site of Mo, with 2 S at 2.25 Å, 2 Se at 2.46 Å and 2 Mo at 2.61 Å. From it, that site's other neighbours are 1 S at 3.07 Å and 1 Se at 3.35 Å.", "largest_moments_μB": ["Mo 0.47", "Mo 0.46", "S 0.16", "Mo -0.16", "Mo -0.16"], "Bader_charges_e": ["S +0.01"], "one_electron_levels_in_the_gap_eV": {"HSE06": ["0.05: up, filled, 49% on Mo, 27% on S, 23% on Se", "0.33: up, filled, 68% on Mo, 17% on S, 15% on Se", "0.39: up, filled, 62% on Se, 19% on S, 18% on Mo", "0.79: up, filled, 47% on Mo, 28% on S, 25% on Se", "0.15: down, filled, 38% on Mo, 35% on S, 26% on Se", "0.54: down, filled, 60% on Se, 26% on S, 14% on Mo", "0.62: down, filled, 69% on Mo, 18% on S, 13% on Se", "1.75: down, empty, 52% on Mo, 28% on S, 20% on Se", "2.03: down, empty, 68% on Mo, 16% on S, 15% on Se"], "r²SCAN+rVV10 with spin–orbit coupling": ["0.01: filled", "0.06: filled", "0.31: filled", "0.36: filled", "0.47: filled", "0.52: filled", "0.80: filled", "1.28: empty", "1.54 (×2): empty"]}, "charge_correction_eV": 0.73, "nearest_atoms": ["S 0.00 0.00 0.25", "S -0.73 1.57 1.69", "S 1.00 -1.42 1.69", "S -2.41 -1.39 1.57", "Se 0.94 -1.39 -1.55", "Se -0.73 1.50 -1.55", "Se -2.41 -1.39 -1.62", "Mo 0.91 2.44 0.13", "Mo 2.57 -0.44 0.13", "S 2.54 1.47 1.64", "Mo -3.98 -0.46 0.10", "Mo -2.39 -3.22 0.10", "Mo -2.34 2.45 0.14", "Mo 0.95 -3.26 0.14", "Se 2.50 1.44 -1.56"]}, {"charge": -2, "method": "HSE06", "net_spin_μB": 0, "structure": "One S lies 0.20 Å along the normal and 0.78 Å sideways from a site of Mo, with 2 S at 2.19 Å, 2 Se at 2.54 Å and 2 Mo at 2.63 Å. From it, that site's other neighbours are 1 S at 3.04 Å and 1 Se at 3.31 Å.", "Bader_charges_e": ["S +0.04"], "one_electron_levels_in_the_gap_eV": {"HSE06": ["0.00: filled, 55% on Mo, 32% on S, 12% on Se", "0.22: filled, 36% on S, 34% on Mo, 29% on Se", "0.64: filled, 68% on Mo, 18% on S, 14% on Se", "0.69: filled, 62% on Se, 23% on S, 16% on Mo", "1.23: filled, 50% on Mo, 27% on S, 23% on Se"], "r²SCAN+rVV10 with spin–orbit coupling": ["0.15 (×2): filled", "0.58 (×2): filled", "0.61 (×2): filled", "1.16 (×2): filled"]}, "charge_correction_eV": 2.96, "nearest_atoms": ["S 0.00 0.00 0.31", "S -0.71 1.56 1.67", "S 1.00 -1.39 1.67", "S -2.37 -1.37 1.62", "Se -0.70 1.53 -1.59", "Se 0.97 -1.37 -1.59", "Se -2.34 -1.35 -1.61", "Mo 2.59 -0.43 0.11", "Mo 0.92 2.45 0.11", "S 2.56 1.48 1.62", "Mo -2.32 -3.19 0.11", "Mo -3.93 -0.41 0.11", "Mo -2.32 2.47 0.13", "Mo 0.98 -3.24 0.13", "Se 2.51 1.45 -1.57"], "next_states_found": [{"higher_by_eV": {"HSE06": 0.36}, "net_spin_μB": 2, "structure": "One S lies 0.13 Å along the normal and 0.94 Å sideways from a site of Mo, with 2 S at 2.29 Å, 2 Se at 2.47 Å and 2 Mo at 2.55 Å. From it, that site's other neighbours are 1 S at 3.15 Å and 1 Se at 3.43 Å."}]}], "lowest_neutral_shapes_of_the_search": [{"method": "r²SCAN+rVV10, roughly, in the small cell", "above_the_lowest_eV": 0.0, "net_spin_μB": 0, "structure": "One S lies 0.11 Å along the normal and 0.84 Å sideways from a site of Mo, with 2 S at 2.31 Å, 2 Se at 2.43 Å and 2 Mo at 2.62 Å. From it, that site's other neighbours are 1 S at 3.05 Å and 1 Se at 3.40 Å."}, {"method": "r²SCAN+rVV10, roughly, in the small cell", "above_the_lowest_eV": 0.56, "net_spin_μB": 2, "structure": "One S lies 0.88 Å along the normal from a site of Mo, with 3 S at 2.10 (×2) and 2.13 Å. From it, that site's other neighbours are 3 Se at 3.16 (×2) and 3.17 Å."}], "run_times": ["r²SCAN+rVV10 single point in our DFT code (48 atoms): 18 s on 4 vCPUs (AMD EPYC).", "r²SCAN+rVV10 rough relaxations of the search, up to eight in turn, in our DFT code, 18 runs (48 atoms): 52 to 1,997 s each on 4 vCPUs (AMD EPYC, Intel Xeon).", "relaxations with a learned potential, and not DFT (48 atoms): 8 s on one shared H100.", "relaxations with the learned potential PET-MAD, and not DFT (48 atoms): 107 s on 16 vCPUs (AMD EPYC).", "r²SCAN+rVV10 single point in our DFT code, 7 runs (108 atoms): 28 to 101 s each on 16 vCPUs (AMD EPYC, Intel Xeon).", "r²SCAN+rVV10 relaxation in our DFT code, 11 runs (108 atoms): 53 to 295 s each on 16 vCPUs (AMD EPYC, Intel Xeon).", "HSE06 single point in our DFT code (108 atoms): 18 s on one H200.", "HSE06 relaxation in our DFT code, 10 runs (108 atoms): 12 to 44 s each on one H200.", "HSE06 search for a lower electronic state in our DFT code, 5 runs (108 atoms): 33 to 59 s each on one H200.", "r²SCAN+rVV10 search for a lower electronic state in our DFT code, 6 runs (108 atoms): 258 to 455 s each on 16 vCPUs (AMD EPYC, Intel Xeon).", "screened hybrid single point in our DFT code (108 atoms): 24 s on one H200.", "screened hybrid single point with a search for a lower electronic state in our DFT code, 5 runs (108 atoms): 37 to 89 s each on one H200.", "rev-vdW-DF2 single point in our DFT code (108 atoms): 30 s on 16 vCPUs (AMD EPYC).", "rev-vdW-DF2 relaxation with a search for a lower electronic state in our DFT code, 5 runs (108 atoms): 57 to 269 s each on 16 vCPUs (AMD EPYC, Intel Xeon).", "r²SCAN+rVV10 spin–orbit single point in our DFT code (108 atoms): 14 s on one H200.", "r²SCAN+rVV10 spin–orbit single point with a search for a lower electronic state in our DFT code, 5 runs (108 atoms): 16 to 44 s each on one H200."]}